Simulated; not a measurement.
{"fragment": "Al(CH3CH(CH3)O)(CH3)2", "formula": "AlC5H13O", "face": "γ-TiAl(110)", "about": "Part of a network of reactions for the thermal atomic layer deposition of TiAl on itself. The slab was cut from the crystal at rev-vdW-DF2's lattice (a = 2.808, c = 4.064 Å), and is 8.4 Å thick, with its lowest 57% of atoms held and Al outermost. Its indices are those of the usual four-atom cell, whose a is √2 times that one. In rev-vdW-DF2 it had the lowest surface energy, by only 1 to 3%, of 8 endings of 5 low-index faces that aren't polar, each in its smallest cell, at chemical potentials midway between those of the film's equilibria with its two neighbouring solids. In rev-vdW-DF2's tests of this slab with Cl, CO and an adatom, a finer k-mesh than the energies' moved an energy of adsorption by up to 0.02 eV (1.3%), a wider cell (where the site was the same) by 0.02 eV (1.4%), and more held layers by 0.09 eV (6.0%), where the percentages are of those energies' mean size. The film is taken to be this form of the crystal, though it may grow in another, or be amorphous. The clean slab has no moment in rev-vdW-DF2, but r²SCAN+rVV10 has a magnetic state that is 5 meV an atom lower, which isn't used.", "method": "Plane-wave PAW DFT. rev-vdW-DF2 made the structures and vibrations, from starts that learned potentials proposed, and r²SCAN+rVV10, optB88-vdW and RPBE are single points on those structures. optB88-vdW is close kin to rev-vdW-DF2, so their agreement shows little, and RPBE has no dispersion, so it binds large fragments too weakly. A star marks what is adsorbed. Each fragment is alone in its cell on a clean face, where a film that grows is crowded and rough. Energies are electronic, with no zero-point energy unless they say so. The slab is Al48Ti36, with its lowest 48 atoms held, in a cell of 1.37 nm² by 27.5 Å, with a dipole correction. Its k-mesh is 2×2 shifted for structures and 3×3 for energies, which are extrapolated from a Gaussian smearing of 0.2 eV. Each energy had a search for lower electronic states. rev-vdW-DF2's also tested for a magnet, and the other methods have spin only where it found one. Free molecules and solids were relaxed in rev-vdW-DF2 too, in cells and meshes of their own, and each method has one cutoff for them and the slab. Atoms count as bonded within 1.22 times the sum of their covalent radii plus 0.1 Å, and hollows of different stacking aren't told apart. Wavenumbers are with the slab held still, so by the reduced mass the stretch of a bond to one of its atoms is too low, by up to about half where that atom is much the lighter.", "search": "The learned potential PET-MAD relaxed 112 starts, which were made by docking it at random sites. It then tried 96 changes to the lowest. Another learned potential relaxed 144 more starts. DFT relaxed 5 of the proposed structures.", "known_errors": ["Against 9 binding energies of H, O and small molecules on Ru, Rh and Ir, derived from measurements, the mean absolute error was 0.33 eV (29% of the mean size) in rev-vdW-DF2, 0.49 (43%) in r²SCAN+rVV10, 0.33 (29%) in optB88-vdW and 0.29 (25%) in RPBE. In rev-vdW-DF2, all of them were too strong. RPBE's error is mostly that of NH₃ and two alkanes, which it binds too weakly or not at all. In rev-vdW-DF2, 7 differences between them of over 0.2 eV (0.61 on average) were 25% off, and 100% had the right sign. So rev-vdW-DF2 missed our pass mark (0.2 eV and 25%, with differences under 50% off and 85% right in sign). Trends between faces are barely tested. No measured case had a halogen, a precursor or a large ligand, or was on Mo or a compound.", "In all 26 whole reactions that were checked against tabulated enthalpies (of metal halides, carbonyls and RuO₄), all four methods put the way from the gaseous precursor to the film too far uphill, by a mean 1.6 to 1.9 eV a molecule (47% to 57% of the mean size). Their spread doesn't show this error, and how it's shared among the steps is unknown.", "A random 75 early fragments were searched again, about three times as hard and from another seed. In rev-vdW-DF2 that found a state over 0.1 eV lower (3% of a mean formation energy) in 6 of them, by at most 0.8 eV. The larger ones among them had had about 50 to 65 starts on PET-MAD, where later ones have 112."], "adsorption_energy_eV": {"reaction": "Al(CH3CH(CH3)O)(CH3)2(g) → Al(CH3CH(CH3)O)(CH3)2*", "rev-vdW-DF2": -1.9, "r²SCAN+rVV10": -2.16, "optB88-vdW": -1.95, "RPBE": -0.74, "range": "1.42 eV, 84% of their mean size (0.26 eV without RPBE)", "signs": "agree"}, "formation_energy_eV": {"reaction": "Al(solid) + 5 CH4(g) + H2O(g) → Al(CH3CH(CH3)O)(CH3)2* + 4.5 H2(g)", "rev-vdW-DF2": 0.7, "r²SCAN+rVV10": 0.82, "optB88-vdW": 0.4, "RPBE": 2.55, "range": "2.15 eV, 192% of their mean size (0.42 eV without RPBE)", "signs": "agree"}, "desorption": {"about": "Whole, by detailed balance with an ideal gas, assuming that every collision sticks with no barrier, on 15 sites a nm². It may react sooner. The adsorbate's atoms vibrate harmonically on a rigid slab, with imaginary modes and those under 50 cm⁻¹ raised to that, which understates the entropy of what is loosely bound.", "°C": [200, 300, 400], "rev-vdW-DF2_zero_point_change_on_adsorbing_eV": 0.02, "free_energy_of_adsorption_at_10_Pa_eV": {"rev-vdW-DF2": [-0.36, -0.05, 0.26], "r²SCAN+rVV10": [-0.62, -0.31, 0.0], "optB88-vdW": [-0.41, -0.1, 0.21]}, "log10_rate_constant_per_s": {"rev-vdW-DF2": [0.0, 3.4, 5.7], "r²SCAN+rVV10": [-2.7, 1.1, 3.8], "optB88-vdW": [-0.5, 3.0, 5.4], "range": [2.7, 2.3, 1.9]}, "unbound_at_this_structure_or_too_weakly_bound_for_a_rate_in": ["RPBE"]}, "in_rev-vdW-DF2": {"bonded": "Al to 4 Al and 1 Ti; C to 1 Al; O to 1 Al", "bonds_to_the_slab_Å": {"Al1–Al(s)": [2.64, 2.83, 3.01, 3.16], "Al1–Ti(s)": [2.83], "C6–Al(s)": [2.16], "O20–Al(s)": [1.89]}, "own_bonds_Å": {"Al1–C2": 1.99, "Al1–C6": 2.28, "C10–C14": 1.52, "C14–C16": 1.52, "Al1–O20": 1.88, "C14–O20": 1.46}, "bader_charge_e": -1.03, "bader_charges_e": {"Al1": 1.52, "C2": -0.68, "C6": -0.87, "C10": 0.02, "C14": 0.46, "C16": 0.02, "O20": -1.46}, "work_function_eV": {"clean": 4.29, "with_it": 3.87}, "d_band_centre_of_the_bonded_atoms_when_clean_eV": 1.13, "largest_move_of_a_slab_atom_Å": 0.24, "wavenumbers_cm-1": "48 65 69 97 109 113 129 141 154 164 177 206 239 245 270 312 370 384 407 426 520 568 599 631 646 660 812 902 907 916 1090 1123 1158 1177 1185 1315 1330 1350 1365 1381 1389 1393 1402 1427 1428 1440 1450 2894 2906 2921 2930 2935 2947 2976 2983 2998 3005 3009 3011 3017", "poses_and_their_eV_above_it_on_the_structures_mesh": [["Al to 4 Al and 1 Ti; C to 1 Al; O to 1 Al", 0.0], ["Al to 4 Al and 1 Ti; C to 1 Al; O to 1 Al", 0.02]], "structure_Å": "Al1 0.00 0.00 1.56; C2 -0.12 1.37 2.99; H3 -0.04 0.94 4.00; H4 0.68 2.13 2.88; H5 -1.08 1.92 2.95; C6 -1.72 -1.24 2.39; H7 -2.42 -2.09 2.34; H8 -0.89 -1.65 2.99; H9 -2.22 -0.45 2.97; C10 2.62 -2.66 3.41; H11 3.42 -2.87 2.68; H12 1.79 -3.36 3.24; H13 3.02 -2.82 4.42; C14 2.14 -1.22 3.26; H15 1.35 -1.02 4.01; C16 3.26 -0.20 3.44; H17 4.04 -0.36 2.68; H18 2.88 0.82 3.34; H19 3.72 -0.31 4.43; O20 1.51 -1.04 1.96; Ti(s) 0.11 0.23 -1.26; Al(s) 2.17 -1.20 0.20; Al(s) -1.96 -1.18 0.24; Al(s) 2.16 1.65 -0.05; Al(s) -1.94 1.65 -0.05"}, "run_times": ["a search for a fragment's poses with the learned potential PET-MAD (104 atoms): 1,027 s on 16 vCPUs (Intel Xeon).", "relaxations with a learned potential, and not DFT (104 atoms): 46 s on one shared H100.", "rev-vdW-DF2 relaxation of a slab, 6 runs (84 to 104 atoms): 24 to 606 s each on 16 vCPUs (AMD EPYC, Intel Xeon).", "rev-vdW-DF2 single point on a slab, with a search for lower electronic states, 3 runs (84 to 104 atoms): 22 to 315 s each on 16 vCPUs (AMD EPYC).", "r²SCAN+rVV10 single point on a slab, with a search for lower electronic states, 2 runs (84 to 104 atoms): 122 to 161 s each on 16 vCPUs (AMD EPYC).", "optB88-vdW single point on a slab, with a search for lower electronic states, 2 runs (84 to 104 atoms): 37 to 148 s each on 16 vCPUs (AMD EPYC, Intel Xeon).", "RPBE single point on a slab, with a search for lower electronic states, 2 runs (84 to 104 atoms): 27 to 127 s each on 16 vCPUs (AMD EPYC, Intel Xeon).", "rev-vdW-DF2 force constants of an adsorbate by finite differences in the DFT code, 4 runs (104 atoms): 428 to 1,777 s each on 16 vCPUs (AMD EPYC, Intel Xeon)."]}